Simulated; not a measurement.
{"formula": "Sr6GaAl2", "space_group": "Immm", "property": "magnetic ground state among collinear orders", "method": {"name": "r²SCAN", "program": "dft", "known_error": "On metals with no moment on V to Ni or in an f shell in our tests, it told rightly whether a magnet has a net moment or is an antiferromagnet in 4 of 7, gave moments to 7 of 18 that have no magnetic order, and made weak magnets' moments several times too large. Its competing phases and elements may have used any of our builds. Put on one zero, their energies agreed within 0.13 meV per atom in nine of ten, but about one magnetic run in fifty ended in another state."}, "notes": ["The moments are spins alone, and a site's is that within a sphere whose radius is about 0.4 of its atom's shortest bond.", "A label such as Sr1 counts that element's sites, in the structure's order.", "The polarisation is averaged over about 0.1 eV."], "caution": "Some of these results are doubtful; see the notes after them.", "structure": {"cell": {"a": 11.056, "b": 10.932, "c": 11.435}, "sites": [["Sr", "8l", 0, 0.195, 0.2524], ["Sr", "8m", 0.29, 0, 0.3308], ["Sr", "8n", 0.2615, 0.1755, 0], ["Ga", "2a", 0, 0, 0], ["Ga", "2c", 0.5, 0.5, 0], ["Al", "4g", 0, 0.3678, 0], ["Al", "4j", 0.5, 0, 0.1132]], "relaxed_in": "r²SCAN", "starting_structure": "a calculated one from the Alexandria database"}, "values": {"magnetic_order": "ferromagnetic", "kind_of_order_is_decided_in_this_method": false, "net_moment_μB_per_formula_unit": 1.44, "magnetisation_T": 0.049, "site_moments_μB": {"Sr1": 0.08, "Sr2": 0.05, "Sr3": 0.04, "Ga1": 0.1, "Ga2": 0.14, "Al1": 0.06}, "spin_polarisation_at_fermi_level_percent": 18, "list_of_orders": [{"order": "parallel spins", "energy_meV_per_magnetic_atom": 0}, {"order": "another order", "energy_meV_per_magnetic_atom": 27}, {"order": "spins opposed in all of the Ga1–Ga2 pairs at 7.77 Å", "energy_meV_per_magnetic_atom": 43}, {"order": "no moments", "energy_meV_per_magnetic_atom": 48}]}, "ground_state": {"method": "r²SCAN", "program": "dft", "energy_above_hull_meV_per_atom": 86}, "notes_on_the_results": {"notes": ["A rougher run with slight opposed spins ended close enough in energy to parallel spins that those may not be the lowest, so the kind of order isn't decided.", "By their coarse meshes of k-points, the list's energies can be several meV off.", "The crystal's relaxation moved far from the starting structure.", "DFT often gives a metal weak moments that the real one lacks, so this one's may not be real.", "This is the lowest state found from eight collinear starts. The list's distances and energies, per magnetic atom, are from rougher runs with fewer k-points, on the structure relaxed from parallel spins. With the two compared states relaxed and with the full k-points, the best other state lies 19.4 meV per magnetic atom higher. Most of the moment lies outside the spheres of the atoms that count as magnetic, so these energies aren't couplings between those atoms' spins. One rougher run, whose opposed spins are slight within the atomic spheres, ended 5.9 meV per magnetic atom above parallel spins, and isn't counted among the other states. So parallel spins may lead by less or not at all. The atoms that count as magnetic here are 1/3 of the Sr and all of the Ga.", "The best other state, which lay at +27 meV per magnetic atom in the rougher runs, has relaxed into a structure that differs from the ground state's by a strain of up to 1.9% and shifts of up to 0.46 Å. A start with parallel spins that is relaxed from there falls into another state of its spins, and reaches no clearly lower form."]}}